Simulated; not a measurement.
{"formula": "BaCu6Ge2S8", "space_group": "Pbcm", "property": "point defect", "of": {"defect": "Gd on Cu's site", "site": ["Cu", "8e", 0.4424, 0.5926, 0.5469]}, "method": {"name": "HSE06 supercell at one k-point, with the atoms held where r²SCAN left them after a search in PBEsol, and corrected for its size, with the 4f electrons of Gd held in the core, as many as Gd³⁺ has", "program": "VASP 6.6.1, with our DFT code for the band gap and the permittivities, and pydefect 0.10.1 for the correction", "known_error": "This sort of defect wasn't checked systematically, but donors' levels deeper than 0.1 eV were 0.3 eV from measured ones on average, and anion vacancies' 0.5 eV; any level at which the 4f shell of Gd gains or loses an electron is missing, and so is any charge that needs one."}, "notes": ["The 4f electrons of Gd are held in the core, so any band edge, level or trapping that they would bring is left out.", "Only the nearest neighbours are listed, so longer bonds may be left out.", "The remaining notes are on the crystal's structure and ground state.", "r²SCAN puts Cu's and Ag's filled d levels too high, so such a compound's gap is typically 0.6 to 1.1 eV too narrow, and can close."], "caution": "Some of these results are doubtful; see the notes after them.", "values": {"host_band_gap_eV": 2.09, "stable_charges": [2, 0, -2], "transition_levels": [{"charges": "+2/0", "above_valence_band_eV": 1.09, "below_conduction_band_eV": 1.0}, {"charges": "0/-2", "above_valence_band_eV": 1.71, "below_conduction_band_eV": 0.38}]}, "structure": {"cell": {"a": 6.109, "b": 11.979, "c": 17.485}, "sites": [["Ba", "4d", 0.0693, 0.2281, 0.25], ["Cu", "8e", 0.0517, 0.0042, 0.6285], ["Cu", "8e", 0.4424, 0.5926, 0.5469], ["Cu", "8e", 0.4924, 0.2059, 0.1247], ["Ge", "4c", 0.0082, 0.25, 0], ["Ge", "4d", 0.4566, 0.9573, 0.25], ["S", "4d", 0.1903, 0.4962, 0.25], ["S", "4d", 0.4219, 0.7716, 0.25], ["S", "8e", 0.2251, 0.63, 0.0556], ["S", "8e", 0.2285, 0.1656, 0.584], ["S", "8e", 0.3128, 0.0269, 0.1404]], "relaxed_in": "r²SCAN", "starting_structure": "a calculated one from the Materials Project"}, "ground_state": {"method": "r²SCAN", "program": "our DFT code", "energy_above_hull_meV_per_atom": 24, "magnetic_order": "none"}, "notes_on_the_results": {"notes": ["Charges from +2 to −2 were calculated, in a supercell of 136 atoms whose images lie 12.2 Å apart. There, at one mean-value k-point, away from Γ, VASP relaxed 21 defect structures with PBEsol, and then, with r²SCAN, the best at each charge that the defect held. A relaxation stops, often at its first step in the second functional, once it is predicted to gain under 4 meV more in the first or 8 meV in the second, and that gain is counted. One that runs out of steps may have up to 50 meV left. The size correction (after Kumagai and Oba) uses a static permittivity of 11.2 to 12.6 by axis. Of three sites it is on the one that is lowest at a charge of +2, by 0.34 and 0.54 eV in PBEsol. Its other charges were started only there, and on another site its levels may differ.", "VASP then ran HSE06 on five of the defect's structures and on the perfect cell, with the atoms held. Those are the states that were stable in r²SCAN or might become so, and the hybrid hasn't tested any other charge. The valence-band top is the perfect cell's highest level, moved by r²SCAN's step from its k-point to the true top, and the gap of 2.1 eV is HSE06's by our DFT code.", "As the Fermi level rises through the gap, the defect's charge goes from +2 to 0, then −2. (+2/0) lies 1.09 eV above the valence-band top and 1.00 eV below the conduction-band bottom. It takes more than one electron at once (negative U), and there the charge +1 lies 0.17 eV higher. (0/−2) lies 1.71 eV above the valence-band top and 0.38 eV below the conduction-band bottom. It takes more than one electron at once (negative U), and there the charge −1 lies 0.24 eV higher.", "Counting from the valence-band top, the study from r²SCAN's energies, in the same gap, has (+2/0) at 1.12 eV; (0/−2) at 1.74 eV.", "At a charge of +2, it has 5 S at 2.68 to 2.95 Å and 2 Cu at 2.76 to 3.18 Å, where Cu had 3 S at 2.27 to 2.31 Å and 2 Cu at 2.85 to 3.32 Å, and lies 0.8 Å off the site. At a charge of 0, it has 5 S at 2.57 to 3.01 Å and 1 Cu at 2.83 Å, where Cu had 3 S at 2.27 to 2.31 Å and 1 Cu at 2.85 Å, and lies 0.5 Å off the site, and one S atom has moved 0.8 Å towards the defect's site. At a charge of −2, it has 4 S at 2.56 to 2.72 Å and 2 Cu at 2.92 to 3.07 Å, where Cu had 3 S at 2.27 to 2.31 Å and 1 Cu at 2.85 Å, and lies 0.4 Å off the site, and 2 S atoms have moved 0.6 to 0.8 Å off their sites.", "At a charge of −1, HSE06 leaves a force of 0.7 eV/Å, net of any in the perfect cell, on an atom of a localised state that misses being stable by 0.24 eV, so that state might gain up to some tenths of an eV by relaxing."]}, "run_times": {"this_property": ["Our DFT code, r²SCAN single point (68 atoms, 8 k-points): 21 s on 16 vCPUs (AMD EPYC).", "Our DFT code, HSE06 single point with band energies (68 atoms, 4 k-points, bands at 3 k-points): 11 min on 32 vCPUs (AMD EPYC).", "Our DFT code, r²SCAN single point with band energies (68 atoms, 20 k-points, bands at 4 k-points): 33 s on 16 vCPUs (AMD EPYC).", "Our DFT code, r²SCAN DFPT Γ-point phonons, permittivity and Born charges with their ground state (68 atoms, 24 k-points, further k-points of its own for the field's response): 22 min on 16 vCPUs (AMD EPYC).", "pydefect, finite-size charge corrections, 24 runs: 2 to 3 s each on 4 vCPUs, summing to 54 s.", "Its runs, timed or not, include those on the perfect crystal, and the semilocal search for the defect's structures."]}}